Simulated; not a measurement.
{"formula": "C4H6ClLiO6", "space_group": "P-1", "property": "effective masses", "method": {"name": "r²SCAN+rVV10 without spin–orbit coupling or phonons, as the bare bands' conductivity masses, averaged over each edge's carriers at 300 K", "program": "The DFT code and BoltzTraP2 26.3.1"}, "notes": ["A carrier's mass is the harmonic mean over directions.", "The distance to the next band is the least at one k-point, among the states within 0.1 eV of the edge.", "A density-of-states mass gives the effective density of states at 300 K, and can lie under the conductivity mass where a band isn't parabolic.", "Values are capped at 50 mₑ. A heavier mass is only rough, and the interpolation's noise can make it far too light.", "Coordinates of k are in the reciprocal axes of the conventional cell.", "The remaining notes are on the crystal's structure and ground state.", "The gap in r²SCAN+rVV10 is typically 20 to 30% too narrow, by our tests."], "caution": "Some of these results are doubtful; see the notes after them.", "values": {"electron_mass_mₑ": 6.0, "electron_masses_by_direction_mₑ": {"at 5° from a": 2.4, "at 5° from the normal to the ac plane": 14, "at 2° from the normal to the ab plane": "over 50"}, "electron_density_of_states_mass_mₑ": 7.5, "effective_density_of_conduction_states_at_300_K_per_cm3": 5.1e+20, "conduction_bottom_at": "zone-boundary point k = (0.5, 0.5, 0.5)", "distance_to_the_next_conduction_band_eV": 0.01, "hole_mass_mₑ": 33, "hole_masses_by_direction_mₑ": {"at 17° from a": 22, "at 11° from [1−1−1]": 36, "at 9° from [01−1]": "over 50"}, "hole_density_of_states_mass_mₑ": 27, "effective_density_of_valence_states_at_300_K_per_cm3": 3.5e+21, "valence_top_at": "zone-boundary point k = (0.5, 0, 0.5)", "distance_to_the_next_valence_band_eV": 0.0}, "structure": {"cell": {"a": 4.95, "b": 7.868, "c": 9.58, "alpha": 88.69, "beta": 81.65, "gamma": 73.31}, "sites": [["Li", "2i", 0.0702, 0.1236, 0.4063], ["H", "2i", -0.0015, 0.2229, 0.0316], ["H", "2i", 0.0212, 0.4683, 0.8745], ["H", "2i", 0.1891, 0.3955, 0.6252], ["H", "2i", 0.3311, 0.0861, 0.9445], ["H", "2i", 0.3895, 0.3788, 0.8855], ["H", "2i", 0.4621, 0.209, 0.6644], ["C", "2i", 0.0572, 0.171, 0.706], ["C", "2i", 0.1394, 0.1927, 0.9319], ["C", "2i", 0.2039, 0.3504, 0.8544], ["C", "2i", 0.2441, 0.2903, 0.7007], ["O", "2i", 0.0108, 0.8781, 0.1643], ["O", "2i", 0.0303, 0.8844, 0.3926], ["O", "2i", 0.1848, 0.7171, 0.7022], ["O", "2i", 0.3371, 0.4606, 0.3497], ["O", "2i", 0.4485, 0.1468, 0.3584], ["O", "2i", 0.4919, 0.2879, 0.1383], ["Cl", "2i", 0.4806, 0.7026, 0.7151]], "relaxed_in": "r²SCAN+rVV10", "starting_structure": "a measured one from the Crystallography Open Database"}, "ground_state": {"method": "r²SCAN+rVV10", "program": "dft", "energy_above_hull_meV_per_atom": 595, "magnetic_order": "none"}, "notes_on_the_results": {"notes": ["Electrons, whose edge lies at the zone-boundary point k = (0.5, 0.5, 0.5): 2.37 mₑ at 5° from a, 13.9 at 5° from the normal to the ac plane and 110 at 2° from the normal to the ab plane, with a harmonic mean of 5.96. Their density-of-states mass, with all bands and valleys, is 7.49 mₑ. At the edge's own wavevector, the next band lies 0.10 eV higher. Among the states within 0.1 eV of the edge, that vertical distance falls to about 0.01 eV.", "The valence band comes within 0.02 eV of its top at the zone-boundary point k = (0.5, 0.5, 0.5) too.", "Holes, whose edge lies at the zone-boundary point k = (0.5, 0, 0.5): 21.9 mₑ at 17° from a, 35.6 at 11° from [1−1−1] and 59 at 9° from [01−1], with a harmonic mean of 33.1. Their band comes within 0.02 eV of that edge at the zone-boundary point k = (0.5, 0.5, 0.5), where the gap counts as direct. Their density-of-states mass, with all bands and valleys, is 26.7 mₑ. At the edge's own wavevector, the next band lies 0.02 eV lower. Among the states within 0.1 eV of the edge, that vertical distance falls to zero."], "on_the_method": {"known_error": "We have no test on bands as narrow as its electrons' and holes', whose masses depend strongly on the functional, and whose real carriers often hop as small polarons."}}, "run_times": {"this_property": ["r²SCAN+rVV10 single point with band energies, 5 runs (36 atoms, 30 k-points): from 7 s (bands at 1 k-point) to 21 s (bands at 320 k-points) on 16 vCPUs (AMD EPYC), summing to 83 s.", "BoltzTraP2, band interpolation and Boltzmann transport (36 atoms, 9 bands, 327 irreducible k-points): 5 s on 4 vCPUs (Intel Xeon).", "Together these used 22 vCPU-minutes."]}}